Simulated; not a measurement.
{"fragment": "Mo((CH3)3CN)2", "formula": "MoC8H18N2", "face": "Mo(321)", "about": "Part of a network of reactions for the thermal atomic layer deposition of Mo on itself. The slab was cut from the crystal at rev-vdW-DF2's lattice (a = 3.149 Å), and is 8.2 Å thick, with its lowest 45% of atoms held. It has narrow (110) terraces, between close-packed steps. In rev-vdW-DF2's tests of this slab with Cl, CO and an adatom, a finer k-mesh than the energies' moved an energy of adsorption by up to 0.02 eV (0.9%), a wider cell (where the site was the same) by 0.010 eV (0.5%), and more held layers by 0.007 eV (0.4%), where the percentages are of those energies' mean size.", "method": "Plane-wave PAW DFT. rev-vdW-DF2 made the structures and vibrations, from starts that learned potentials proposed, and r²SCAN+rVV10, optB88-vdW and RPBE are single points on those structures. optB88-vdW is close kin to rev-vdW-DF2, so their agreement shows little, and RPBE has no dispersion, so it binds large fragments too weakly. A star marks what is adsorbed. Each fragment is alone in its cell on a clean face, where a film that grows is crowded and rough. Energies are electronic, with no zero-point energy unless they say so. The slab is Mo99, with its lowest 45 atoms held, in a cell of 1.67 nm² by 27.5 Å, with a dipole correction. Its k-mesh is 2×2 shifted for structures and 2×2 shifted for energies, which are extrapolated from a Gaussian smearing of 0.2 eV. Each energy had a search for lower electronic states. rev-vdW-DF2's also tested for a magnet, and the other methods have spin only where it found one. Free molecules and solids were relaxed in rev-vdW-DF2 too, in cells and meshes of their own, and each method has one cutoff for them and the slab. Atoms count as bonded within 1.22 times the sum of their covalent radii plus 0.1 Å, and hollows of different stacking aren't told apart. Wavenumbers are with the slab held still, so by the reduced mass the stretch of a bond to one of its atoms is too low, by up to about half where that atom is much the lighter.", "search": "The learned potential PET-MAD relaxed 112 starts, which were made by docking it at random sites. It then tried 96 changes to the lowest. Another learned potential relaxed 144 more starts. DFT relaxed 4 of the proposed structures.", "known_errors": ["Against 9 binding energies of H, O and small molecules on Ru, Rh and Ir, derived from measurements, the mean absolute error was 0.33 eV (29% of the mean size) in rev-vdW-DF2, 0.49 (43%) in r²SCAN+rVV10, 0.33 (29%) in optB88-vdW and 0.29 (25%) in RPBE. In rev-vdW-DF2, all of them were too strong. RPBE's error is mostly that of NH₃ and two alkanes, which it binds too weakly or not at all. In rev-vdW-DF2, 7 differences between them of over 0.2 eV (0.61 on average) were 25% off, and 100% had the right sign. So rev-vdW-DF2 missed our pass mark (0.2 eV and 25%, with differences under 50% off and 85% right in sign). Trends between faces are barely tested. No measured case had a halogen, a precursor or a large ligand, or was on Mo or a compound.", "In all 26 whole reactions that were checked against tabulated enthalpies (of metal halides, carbonyls and RuO₄), all four methods put the way from the gaseous precursor to the film too far uphill, by a mean 1.6 to 1.9 eV a molecule (47% to 57% of the mean size). Their spread doesn't show this error, and how it's shared among the steps is unknown.", "A random 75 early fragments were searched again, about three times as hard and from another seed. In rev-vdW-DF2 that found a state over 0.1 eV lower (3% of a mean formation energy) in 6 of them, by at most 0.8 eV. The larger ones among them had had about 50 to 65 starts on PET-MAD, where later ones have 112."], "formation_energy_eV": {"reaction": "Mo(solid) + 8 CH4(g) + 2 NH3(g) → Mo((CH3)3CN)2* + 10 H2(g)", "rev-vdW-DF2": 2.09, "r²SCAN+rVV10": 2.49, "optB88-vdW": 1.92, "RPBE": 5.86, "range": "3.94 eV, 128% of their mean size (0.57 eV without RPBE)", "signs": "agree"}, "in_rev-vdW-DF2": {"bonded": "Mo to 6 Mo; N to 2 Mo (×2)", "bonds_to_the_slab_Å": {"Mo1–Mo(s)": [2.42, 2.78, 2.79, 2.97, 2.97, 3.04], "N15–Mo(s)": [2.1, 2.11], "N29–Mo(s)": [2.14, 2.16]}, "own_bonds_Å": {"C2–C6": 1.54, "C6–C7": 1.54, "C6–C11": 1.53, "Mo1–N15": 2.08, "C6–N15": 1.5, "C16–C20": 1.54, "C20–C21": 1.53, "C20–C25": 1.54, "Mo1–N29": 2.07, "C20–N29": 1.5}, "bader_charge_e": -1.33, "bader_charges_e": {"Mo1": 0.63, "C2": 0.01, "C6": 0.34, "C7": 0.01, "C11": 0.02, "N15": -1.25, "C16": 0.0, "C20": 0.33, "C21": -0.02, "C25": 0.01, "N29": -1.24}, "work_function_eV": {"clean": 4.46, "with_it": 3.67}, "d_band_centre_of_the_bonded_atoms_when_clean_eV": -0.19, "largest_move_of_a_slab_atom_Å": 0.15, "wavenumbers_cm-1": "62 64 65 73 98 104 129 143 183 201 213 216 222 230 239 250 272 282 289 303 363 366 367 373 382 478 491 518 519 527 533 752 764 867 881 890 893 896 906 908 925 981 999 1006 1007 1136 1150 1190 1193 1197 1201 1305 1336 1340 1345 1367 1368 1371 1400 1410 1413 1417 1420 1427 1435 1438 1443 1451 1455 2740 2871 2873 2900 2908 2917 2935 2957 2966 2969 2979 2979 2988 3000 3001 3006 3013 3018", "poses_and_their_eV_above_it_on_the_structures_mesh": [["Mo to 6 Mo; N to 2 Mo (×2)", 0.0], ["Mo to 6 Mo; N to 2 Mo (×2); C to 1 Mo", 0.01], ["Mo to 6 Mo; N to 1 Mo; N to 2 Mo", 0.41]], "structure_Å": "Mo1 0.00 0.00 0.80; C2 2.18 -3.32 2.93; H3 3.12 -2.92 2.52; H4 1.87 -4.17 2.30; H5 2.37 -3.68 3.95; C6 1.08 -2.24 2.94; C7 -0.21 -2.85 3.51; H8 -0.04 -3.22 4.54; H9 -0.52 -3.71 2.90; H10 -1.03 -2.13 3.53; C11 1.56 -1.07 3.82; H12 0.77 -0.32 3.95; H13 2.44 -0.59 3.38; H14 1.83 -1.44 4.83; N15 0.83 -1.75 1.55; C16 -1.91 0.71 3.10; H17 -1.22 -0.14 2.94; H18 -2.88 0.43 2.66; H19 -2.02 0.82 4.19; C20 -1.37 2.00 2.46; C21 -2.41 3.11 2.68; H22 -2.53 3.31 3.76; H23 -2.08 4.09 2.26; H24 -3.40 2.83 2.29; C25 -0.05 2.43 3.09; H26 -0.16 2.58 4.18; H27 0.74 1.68 2.92; H28 0.30 3.37 2.64; N29 -1.15 1.71 1.00; Mo(s) -0.35 -0.65 -1.50; Mo(s) 2.02 0.73 -1.35; Mo(s) -2.41 1.00 -0.61; Mo(s) 0.07 2.39 -0.63; Mo(s) -0.20 -2.87 0.10; Mo(s) 2.27 -1.43 0.06"}, "run_times": ["a search for a fragment's poses with the learned potential PET-MAD (128 atoms): 1,039 s on 16 vCPUs (AMD EPYC).", "relaxations with a learned potential, and not DFT (128 atoms): 42 s on one shared H100.", "rev-vdW-DF2 relaxation of a slab, 5 runs (99 to 128 atoms): 82 to 1,597 s each on 16 vCPUs (AMD EPYC, Intel Xeon).", "rev-vdW-DF2 single point on a slab, with a search for lower electronic states, 4 runs (99 to 128 atoms): 55 to 907 s each on 16 vCPUs (AMD EPYC).", "r²SCAN+rVV10 single point on a slab, with a search for lower electronic states, 2 runs (99 to 128 atoms): 239 to 445 s each on 16 vCPUs (AMD EPYC, Intel Xeon).", "optB88-vdW single point on a slab, with a search for lower electronic states, 2 runs (99 to 128 atoms): 105 to 157 s each on 16 vCPUs (AMD EPYC, Intel Xeon).", "RPBE single point on a slab, with a search for lower electronic states, 2 runs (99 to 128 atoms): 40 to 64 s each on 16 vCPUs (AMD EPYC).", "rev-vdW-DF2 force constants of an adsorbate by finite differences in the DFT code, 5 runs (128 atoms): 1,653 to 6,149 s each on 16 vCPUs (AMD EPYC, Intel Xeon)."]}